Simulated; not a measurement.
{"formula": "InGa2N3", "space_group": "Cmc2_1", "property": "band gap under pressure", "method": {"name": "r²SCAN, from cells of slightly less and more volume with the shape and atoms relaxed, at 0 K", "program": "dft", "known_error": "In our tests of r²SCAN on nine mostly stiff crystals without moments, the gap's dE/d ln V was on average 1.0 eV from the measured one and its dE/dP 7 meV per GPa, though a soft crystal's error per GPa can be many times that."}, "notes": ["The remaining notes are on the crystal's structure and ground state.", "The gap in r²SCAN is typically 20 to 30% too narrow, by our tests."], "values": {"gap_slope_with_pressure_meV_per_GPa": 29.7, "gap_slope_with_log_volume_eV": -5.25, "least_direct_gap_slope_with_log_volume_eV": -5.25, "hydrostatic_bulk_modulus_GPa": 176}, "structure": {"cell": {"a": 9.919, "b": 5.72, "c": 5.335}, "sites": [["In", "4a", 0, 0.1751, 0], ["Ga", "8b", 0.1705, 0.3366, 0.4968], ["N", "4a", 0, 0.1926, 0.5935], ["N", "8b", 0.1804, 0.3467, 0.1304]], "relaxed_in": "r²SCAN", "starting_structure": "a calculated one from the Materials Project"}, "ground_state": {"method": "r²SCAN", "program": "dft", "energy_above_hull_meV_per_atom": 12, "band_gap_eV": 1.39, "magnetic_order": "none"}, "notes_on_the_results": {"notes": ["With 2% less and more volume (steps of 0.02 in ln V), and the shape and atoms relaxed, the pressure changes by +3.68 and −3.37 GPa, which is a bulk modulus of 176 GPa. Each 1% of volume changes a by 0.33%, b by 0.33% and c by 0.34%.", "The r²SCAN gap changes by +104 meV when squeezed and by −105 meV when stretched, so dE/d ln V is −5.25 eV and dE/dP is 29.7 meV per GPa.", "The gap stays direct, so the least direct gap has nearly the same slope."]}, "run_times": {"this_property": ["r²SCAN relaxation in a fixed cell, 6 runs (12 atoms, 256 k-points): from 8 s (2 steps) to 16 s (4 steps) on 16 vCPUs (AMD EPYC), summing to 69 s.", "r²SCAN single point with band energies, 3 runs (12 atoms, 72 k-points, bands at 50 k-points): 12 to 16 s each on 4 vCPUs (AMD EPYC), summing to 41 s.", "Together these used 21 vCPU-minutes."]}}